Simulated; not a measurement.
{"formula": "Ti4Fe", "space_group": "I4/m", "property": "magnetic moments under pressure", "method": {"name": "r²SCAN, from cells of slightly less and more volume with the shape and atoms relaxed, at 0 K", "program": "dft", "known_error": "In our tests of r²SCAN on three strongly magnetic metals, the net moment's fall with pressure was within 12% of the measured one in two of them, but three times too small in YFe₂, and in 29 crystals whose d ln m/d ln V was 1 or more, another meta-GGA found no magnetic order in half, and typically differed by a factor of two in the rest."}, "notes": ["The remaining notes are on the crystal's structure and ground state.", "r²SCAN puts the magnetic metals Cr, Fe and Co too low in energy beside many of their compounds, so one that has been made can seem unstable, most of all where that element is among its competing phases.", "r²SCAN can give a metal moments that are too large, or that the real one lacks, and can choose the wrong order."], "structure": {"cell": {"a": 7.139, "c": 3.049}, "sites": [["Ti", "8h", 0.2251, 0.4134, 0], ["Fe", "2a", 0, 0, 0]], "relaxed_in": "r²SCAN", "starting_structure": "a calculated one from the Alexandria database"}, "values": {"log_moment_slope_with_log_volume": 6.89, "hydrostatic_bulk_modulus_GPa": 113}, "ground_state": {"method": "r²SCAN", "program": "dft", "energy_above_hull_meV_per_atom": 42, "magnetic_order": "ferrimagnetic"}, "notes_on_the_results": {"notes": ["With 2% less and more volume (steps of 0.02 in ln V), and the shape and atoms relaxed, in the same magnetic order, the pressure changes by +2.36 and −2.16 GPa, which is a bulk modulus of 113 GPa. Each 1% of volume changes a by 0.31% and c by 0.37%.", "The integral of the spin density's size, which is 0.60 μB per atom, changes by −13.52% when squeezed and by +14.05% when stretched, so d ln m/d ln V is 6.89. The net moment changes by −0.131 and +0.163 μB per formula unit."]}, "run_times": {"this_property": ["r²SCAN relaxation in a fixed cell, 5 runs (5 atoms, 1,296 k-points, spin-polarised): from 15 s (2 steps) to 63 s (4 steps) on 16 vCPUs, summing to 2.3 min."]}}